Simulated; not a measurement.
{"formula": "Rb2AgCu2Cl6", "space_group": "C2/m", "property": "relaxed structure and formation energy", "method": {"name": "r²SCAN+U+rVV10 (U = 3 eV on Cu)", "program": "dft", "known_error": "On oxides, oxysalts and halides of mono- and divalent Cu in our tests, each left out of the fit of its elements' energies, it missed measured formation enthalpies by 0.02 eV per atom on average. Its competing phases and elements may have used any of our builds. Put on one zero, their energies agreed within 0.13 meV per atom in nine of ten, but about one magnetic run in fifty ended in another state."}, "notes": ["A learned potential took the relaxation's first steps, and DFT finished it. No distortion of lower symmetry was looked for, except any that an order of spins or orbitals brings, so the crystal may be unstable against one.", "The hull is built from a list of measured and predicted phases of these elements, in the same method. Most of those were relaxed by a learned potential and then loosely by DFT, which in a few left the potential's cell as it was.", "The energies of the metals with a U, and of O₂, F₂ and Cl₂, each have a shift that is fitted to measured formation enthalpies.", "The states at the Fermi level are averaged over about 0.1 eV.", "A label such as Cl1 counts that element's sites, in the structure's order.", "The formation energy is relative to bcc Rb, fcc Ag, Cu's fitted energy and Cl₂'s fitted energy.", "Our list of phases has no other structure of this formula, so none was compared."], "caution": "Some of these results are doubtful; see the notes after them.", "values": {"formation_energy_eV_per_atom": -1.247, "energy_above_hull_meV_per_atom": 40, "band_gap_eV": 0.0, "states_at_fermi_level_per_eV_per_atom": 0.21, "unenhanced_sommerfeld_coefficient_mJ_per_K2_per_mol_of_atoms": 0.5, "density_g_per_cm3": 3.63, "volume_Å3_per_atom": 25.72, "magnetic_order": "none", "dimensions_of_bonding": 3, "is_polar": false, "nearest_neighbours_Å": {"Cu–Cl": 2.19, "Ag–Cl": 2.51, "Rb–Cl": 3.31}, "neighbours": {"Rb": "10 Cl at 3.31 to 3.97 Å and 1 Cu at 3.76 Å [2 more Cl at 4.59 Å]", "Ag": "6 Cl (4 at 2.51 and 2 at 2.93 Å) [AgCl₆ octahedron, uneven bonds, angles 81 to 99°]", "Cu": "3 Cl (1 at 2.19 and 2 at 2.22 Å) and 1 Cu at 2.63 Å [CuCl₃, with angles of 102 and 127°]", "Cl1": "1 Cu at 2.19 Å, 1 Ag at 2.93 Å (Cu–Cl–Ag 172°) and 4 Rb (1 at 3.31, 2 at 3.54 and 1 at 3.67 Å)", "Cl2": "1 Cu at 2.22 Å, 1 Ag at 2.51 Å (Cu–Cl–Ag 130°) and 3 Rb (1 at 3.33, 1 at 3.45 and 1 at 3.97 Å)"}, "lowest_mixture_of_other_formulas": [{"formula": "Rb3Cu2Cl7", "space_group": "Ccce", "share_of_atoms": 0.545, "formation_energy_eV_per_atom": -1.533, "structure_is_from": "the Materials Project"}, {"formula": "RbCu2Cl3", "space_group": "Cmcm", "share_of_atoms": 0.273, "formation_energy_eV_per_atom": -1.242, "structure_is_by_analogy": true}, {"formula": "AgCl", "space_group": "Fm-3m", "share_of_atoms": 0.182, "formation_energy_eV_per_atom": -0.617, "structure_is_from": "the Materials Project"}], "energy_above_that_mixture_meV_per_atom": 40}, "structure": {"cell": {"a": 13.11, "b": 6.949, "c": 6.966, "beta": 116.9}, "sites": [["Rb", "4i", 0.2294, 0, 0.7005], ["Ag", "2a", 0, 0, 0], ["Cu", "4i", 0.4348, 0, 0.2909], ["Cl", "4i", 0.2507, 0, 0.1928], ["Cl", "8j", 0.0393, 0.2504, 0.2843]], "relaxed_in": "r²SCAN+U+rVV10 (U = 3 eV on Cu)", "before_relaxation": {"source": "a calculated one from the Alexandria database", "space_group": "C2/m", "cell": {"a": 13.387, "b": 7.077, "c": 7.345, "beta": 116.44}, "sites": [["Rb", "4i", 0.2226, 0, 0.6989], ["Ag", "2a", 0, 0, 0], ["Cu", "4i", 0.4432, 0, 0.2804], ["Cl", "4i", 0.2632, 0, 0.1876], ["Cl", "8j", 0.0457, 0.2505, 0.2831]]}}, "notes_on_the_results": {"notes": ["Through its 6 Cl, Ag shares corners with 6 Cu. Through its 3 Cl, Cu shares corners with 3 Ag. That count leaves out Rb.", "No lower state came from starting with parallel or opposed spins.", "Occupations of the d shells' natural orbitals, out of 1 for each spin, with U = 3 eV on Cu: Cu, 1.00 × 2, 0.99, 0.97, 0.94 in both spins.", "Its Fermi level lies about 0.5 eV below a gap of about 2.4 eV, with 1 hole between them for every 11 atoms.", "The crystal comes out as a metal with its U, which suits insulators: a U favours moments, and an order of charges or orbitals that would open a gap can be missed."]}, "run_times": {"relaxation_and_ground_state": ["The learned potential PET-MAD, first guess at the structure, which DFT may not use (11 atoms): 11 s on 4 vCPUs (AMD EPYC).", "r²SCAN+U+rVV10 single point, 3 runs (11 atoms): from 7 s to 25 s (both of those: 120 k-points, light settings) on 4 vCPUs, summing to 53 s.", "r²SCAN+U+rVV10 single point, 14 runs: from 8 s (11 atoms, 120 k-points, spin-polarised, light settings) to 56 s (22 atoms, 60 k-points, spin-polarised, light settings) on 16 vCPUs (Intel Xeon), summing to 5.4 min.", "r²SCAN+U+rVV10 relaxation, 2 runs (11 atoms, 144 k-points, spin-polarised, 7 steps): 46 to 76 s each on 16 vCPUs (Intel Xeon).", "r²SCAN+U+rVV10 single point with band energies (11 atoms, 336 k-points, bands at 242 k-points): 19 s on 16 vCPUs (Intel Xeon).", "Together these used 2.1 vCPU-hours."]}}